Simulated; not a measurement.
{"formula": "Ni5Ga2Si", "space_group": "I4/mmm", "property": "Bader charges", "method": {"name": "r²SCAN, with Bader's analysis of the density", "program": "our DFT code", "known_error": "In our tests on over 100 crystals, our DFT code's and VASP's mean charges of an element differed by 0.01 e in the median, and by about 0.3 e at most, in perchlorates, where our DFT code's match a calculation with all the electrons."}, "notes": ["Sites are numbered by element in the order of the structure's list, and are given only where an element's atoms differ by 0.05 e or more.", "A Bader charge is not an oxidation state: in a salt it's usually smaller, and in an alloy it also counts how the atoms share the space.", "Our own script averages the atoms' charges, and gives any maximum of the density on a bond between two like atoms of a non-metal or metalloid to those atoms.", "Electrons between the atoms, as in an electride, count as an atom's unless the density has a maximum there."], "values": {"mean_charges_e": {"Ni": -0.19, "Ga": 0.29, "Si": 0.38}, "charges_of_unlike_sites_e": {"Ni1": -0.06, "Ni2": -0.23}, "mean_basin_volumes_Å3": {"Ni": 11.0, "Ga": 11.5, "Si": 11.4}}, "structure": {"cell": {"a": 3.637, "c": 13.535}, "sites": [["Ni", "2a", 0, 0, 0], ["Ni", "8g", 0, 0.5, 0.1212], ["Ga", "4e", 0, 0, 0.2442], ["Si", "2b", 0, 0, 0.5]], "relaxed_in": "r²SCAN", "starting_structure": "a calculated one from the Alexandria database"}, "ground_state": {"method": "r²SCAN", "program": "our DFT code", "energy_above_hull_meV_per_atom": 88, "magnetic_order": "none"}, "run_times": {"this_property": ["Our DFT code, r²SCAN single point with Bader charges (8 atoms, 1,125 k-points): 27 s on 4 vCPUs (AMD EPYC)."]}}